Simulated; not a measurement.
{"formula": "Ir2ZrIn", "space_group": "Pmmm", "property": "Bader charges", "method": {"name": "r²SCAN, with Bader's analysis of the density", "program": "our DFT code", "known_error": "In our tests on over 100 crystals, our DFT code's and VASP's mean charges of an element differed by 0.01 e in the median, and by about 0.3 e at most, in perchlorates, where our DFT code's match a calculation with all the electrons."}, "notes": ["A Bader charge is not an oxidation state: in a salt it's usually smaller, and in an alloy it also counts how the atoms share the space.", "Our own script averages the atoms' charges, and gives any maximum of the density on a bond between two like atoms of a non-metal or metalloid to those atoms.", "Electrons between the atoms, as in an electride, count as an atom's unless the density has a maximum there.", "The values leave out spin–orbit coupling."], "caution": "The crystal's structure or ground state is in some doubt; see the notes after the results.", "structure": {"cell": {"a": 3.117, "b": 3.627, "c": 6.102}, "sites": [["Ir", "2q", 0, 0, 0.2477], ["Zr", "1f", 0.5, 0.5, 0], ["In", "1h", 0.5, 0.5, 0.5]], "relaxed_in": "r²SCAN", "starting_structure": "a calculated one from the Alexandria database"}, "values": {"mean_charges_e": {"Ir": -1.26, "Zr": 1.8, "In": 0.71}, "mean_basin_volumes_Å3": {"Ir": 21.2, "Zr": 12.0, "In": 14.7}}, "ground_state": {"method": "r²SCAN", "program": "our DFT code", "energy_above_hull_meV_per_atom": 67, "magnetic_order": "none"}, "notes_on_the_results": {"notes": ["The remaining notes are on the crystal's structure and ground state.", "The crystal lies 67 meV per atom above another structure of this formula, one from OQMD in space group I4/mmm."]}, "run_times": {"this_property": ["Our DFT code, r²SCAN single point with Bader charges (4 atoms, 3,120 k-points): 44 s on 4 vCPUs (Intel Xeon)."]}}